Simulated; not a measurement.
{"formula": "BaAu2P4", "space_group": "Fddd", "property": "point defect", "of": {"defect": "P vacancy"}, "method": {"name": "r²SCAN supercell at one k-point, searched from several starting structures in PBEsol, corrected for its size, and set against HSE06's band edges", "program": "VASP 6.6.1, with our DFT code for the band edges and the permittivity, and pydefect 0.10.1 for the correction", "known_error": "This sort of defect wasn't checked systematically, but donors' levels deeper than 0.1 eV were 0.4 eV from measured ones on average, and anion vacancies' 0.6 eV; formation energies were 0.5 eV off for Schottky and Frenkel pairs, nearly all in halides, and a like calculation of neutral oxygen vacancies was 0.8 eV off."}, "notes": ["Charges from +3 to −1 were calculated, in a supercell of 56 atoms whose images lie 11.1 Å apart. There, at one mean-value k-point, away from Γ, VASP relaxed 15 defect structures with PBEsol, and then, with r²SCAN, the best at each charge that the defect held. A relaxation stops, often at its first step in the second functional, once it is predicted to gain under 4 meV more in the first or 8 meV in the second, and that gain is counted. One that runs out of steps may have up to 50 meV left. The size correction (after Kumagai and Oba) uses a static permittivity of 14 to 24 by axis."], "caution": "Some of these results are doubtful; see the notes after them.", "values": {"host_band_gap_eV": 0.69, "stable_charges": [1, 0, -1], "transition_levels": [{"charges": "+1/0", "above_valence_band_eV": 0.3, "below_conduction_band_eV": 0.38}, {"charges": "0/-1", "above_valence_band_eV": 0.34, "below_conduction_band_eV": 0.35}], "formation_energy_with_fermi_level_at_valence_band_top_eV": {"+1": 1.21, "0": 1.51, "-1": 1.85}, "formation_energy_with_fermi_level_in_mid_gap_eV": 1.51, "growth_for_these_energies": {"favours_the_defect": "most", "chemical_potentials_from_elements_at_0_K_eV": {"P": -0.32}, "in_equilibrium_with": ["elemental Au", "solid BaAuP from the Materials Project"]}, "opposite_growth": {"chemical_potentials_from_elements_at_0_K_eV": {"P": -0.08}, "in_equilibrium_with": ["solid Au₂P₃ from the Materials Project", "solid Ba₃P₁₄ from the Materials Project"], "adds_to_formation_energy_eV": 0.24}, "unpaired_electrons": {"+1": 0, "0": 1, "-1": 0}, "capture_of_a_carrier": {"charge_before": 0, "captures": "electron", "zero_phonon_line_eV": 0.35, "relaxation_energy_eV": 0.19, "mean_phonon_energy_meV": 21, "huang_rhys_factor": 9.2, "classical_barrier_to_nonradiative_capture_eV": 0.03, "emission_peak_if_radiative_eV": null, "emission_width_at_300_K_eV": null}}, "structure": {"origin_choice": 2, "cell": {"a": 6.456, "b": 9.061, "c": 22.313}, "sites": [["Ba", "8a", 0.125, 0.125, 0.125], ["Au", "16g", 0.125, 0.125, 0.2892], ["P", "32h", 0.0638, 0.0116, 0.546]], "relaxed_in": "r²SCAN", "starting_structure": "a measured one from the Crystallography Open Database"}, "ground_state": {"method": "r²SCAN", "program": "our DFT code", "energy_above_hull_meV_per_atom": 0, "magnetic_order": "none"}, "notes_on_the_results": {"notes": ["Aligned by the mean electrostatic potential, HSE06's valence-band top lies 0.24 eV below r²SCAN's, and its conduction-band bottom 0.01 eV below r²SCAN's, whose gap is 0.46 eV with the supercell's settings. These values leave out spin–orbit coupling, which widens the ground state's gap by 0.05 eV. Unless it is said below, a deep level stays put while those edges move, so its depth changes by that edge's shift.", "At a charge of +1, one P atom nearby moves 1.2 Å, to lie between two empty sites, and then has 2 P at 2.27 Å and 2 Au at 2.53 Å. At a charge of 0, with one unpaired electron and 52% of the atoms' spin on one P, its 2 nearest P (at first 2.21 Å away) move by up to 0.2 Å outwards and 0.4 Å inwards, and its nearest Au (at first 2.36 Å away) moves about 0.35 Å inwards. At a charge of −1, its 2 nearest P (at first 2.21 Å away) move by up to 0.3 Å outwards and 0.3 Å inwards, and its nearest Au (at first 2.36 Å away) moves about 0.35 Å inwards.", "At a charge of 0 the defect can capture an electron from the conduction-band bottom, which frees 0.35 eV. The atoms then move, by 4.0 amu^½ Å in mass-weighted distance, and give 0.19 eV to phonons, so the emission peaks at 0.16 eV. Of that relaxation, 0.07 eV is the correction for the cell's size, mostly for the ions' polarisation beyond it. The motion and its forces are only those within the cell. By the forces that set off that motion, the phonons' mean energy is 21 meV, and so the Huang–Rhys factor is 9.2. That makes the band 0.15 eV wide at half its height in the cold, and 0.24 eV at 300 K. The two states' parabolas cross 0.03 eV up, which is the classical barrier to capture without light. Any error in HSE06's gap passes into these energies. Stiff modes rule the phonons' mean energy, so the Huang–Rhys factor is a lower bound. By these energies so much of what the capture frees goes to phonons that it would hardly give light, so its peak and width are only for information. In our tests in GaN, this method's emission peaks were 0.15 to 0.9 eV too low.", "The charge 0 is stable by only 0.02 eV, which is within this method's error, so it may not be stable at all. Only the nearest neighbours are listed, so longer bonds may be left out.", "The remaining notes are on the crystal's structure and ground state.", "In r²SCAN, a gap as narrow as this crystal's is often half the real one, or less."]}, "run_times": {"this_property": ["Our DFT code, r²SCAN single point (14 atoms, 32 k-points): 8 s on 4 vCPUs (AMD EPYC).", "Our DFT code, HSE06 single point with band energies (14 atoms, 63 k-points, bands at 5 k-points): 3.9 min on 16 vCPUs (AMD EPYC).", "Our DFT code, r²SCAN single point with band energies (14 atoms, 72 k-points, bands at 4 k-points): 14 s on 4 vCPUs (AMD EPYC).", "Our DFT code, r²SCAN DFPT Γ-point phonons, permittivity and Born charges with their ground state (14 atoms, 96 k-points, 280-point k-mesh for the density and further k-points of its own for the field's response): 2.0 min on 16 vCPUs (AMD EPYC).", "Our DFT code, r²SCAN DFPT Γ-point phonons with their ground state (14 atoms, 297 k-points): 1.8 min on 16 vCPUs (AMD EPYC).", "pydefect, finite-size charge corrections, 33 runs: 2 to 3 s each on 4 vCPUs (AMD EPYC), summing to 73 s.", "Its runs, timed or not, include those on the perfect crystal, and any on an element, but not those behind its hull of competing phases."]}}